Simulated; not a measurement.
{"step": "Rh(CH2CHCHCH2)(Cp)* → Rh(Cp)* + CH2CHCHCH2*", "abbreviations": {"Cp": "cyclopentadienyl, C5H5"}, "face": "Rh(211)", "about": "Part of a network of reactions for the thermal atomic layer deposition of Rh on itself. The slab was cut from the crystal at rev-vdW-DF2's lattice (a = 3.811 Å), and is 8.4 Å thick, with its lowest 50% of atoms held. It has (111) terraces three atoms wide, between (100) steps. In rev-vdW-DF2's tests of this slab with Cl, CO and an adatom, a finer k-mesh than the energies' moved an energy of adsorption by up to 0.02 eV (1.3%), a wider cell (where the site was the same) by 0.006 eV (0.4%), and more held layers by 0.03 eV (1.7%), where the percentages are of those energies' mean size. The clean slab has no moment in rev-vdW-DF2, but r²SCAN+rVV10 has a magnetic state that is 2 meV an atom lower, which isn't used.", "method": "Plane-wave PAW DFT in our DFT code. rev-vdW-DF2 made the structures and vibrations, from starts that learned potentials proposed, and r²SCAN+rVV10, optB88-vdW and RPBE are single points on those structures. optB88-vdW is close kin to rev-vdW-DF2, so their agreement shows little, and RPBE has no dispersion, so it binds large fragments too weakly. A star marks what is adsorbed. Each fragment is alone in its cell on a clean face, where a film that grows is crowded and rough. Energies are electronic, with no zero-point energy unless they say so. The slab is Rh120, with its lowest 60 atoms held, in a cell of 1.78 nm² by 25 Å, with a dipole correction. Its k-mesh is 2×2 shifted for structures and 2×2 shifted for energies, which are extrapolated from a Gaussian smearing of 0.2 eV. Each energy had a search for lower electronic states. rev-vdW-DF2's also tested for a magnet, and the other methods have spin only where it found one. Wavenumbers are with the slab held still, so by the reduced mass the stretch of a bond to one of its atoms is too low, by up to about half where that atom is much the lighter. Reactants and products are each at their lowest found, and apart, from runs that aren't among those timed here. For a metal complex that any cycle doses, a whole silane, H2, O2, O3 and N2O, that is only among the forms in which it lands from the gas. Free molecules and solids were relaxed in rev-vdW-DF2 too, in cells and meshes of their own, and each method has one cutoff for them and the slab. Atoms count as bonded within 1.22 times the sum of their covalent radii plus 0.1 Å, and hollows of different stacking aren't told apart.", "search": "The learned potential PET-MAD began 32 scans, and refined the lowest, which it also tried at 24 other places. Another learned potential climbed from 32 copies of the lowest tops. DFT tried 2 of the lowest paths, and a lower one may exist. Moves between sites and conformers are taken to be faster than the step. One calculator jumped between all these structures, which is the likely cause of any warning on its trajectory's energy.", "known_errors": ["Against 15 barriers of small molecules on Ru, Rh, Ir and NiAl, derived from measurements (three are those of functionals that match molecular beams, one of them RPBE), the mean absolute error was 0.41 eV (46% of the mean size) in rev-vdW-DF2, 0.50 (55%) in r²SCAN+rVV10, 0.35 (39%) in optB88-vdW and 0.16 (18%) in RPBE. On average rev-vdW-DF2 put the 7 from the gas 0.56 eV (77%) too low, the 5 splittings on the surface 0.29 eV (31%) too low and the 3 recombinations 0.28 eV (22%) too high. In rev-vdW-DF2, 29 differences between them of over 0.2 eV (0.87 on average) were 58% off, and 86% had the right sign. So rev-vdW-DF2 missed our pass mark (0.2 eV and 25%, with differences under 50% off and 85% right in sign). RPBE met it. Trends between faces are barely tested. No measured case had a halogen, a precursor or a large ligand, or was on Mo or a silicide.", "In all 26 whole reactions that were checked against tabulated enthalpies (of metal halides, carbonyls and RuO₄), all four methods put the way from the gaseous precursor to the film too far uphill, by a mean 1.6 to 1.9 eV a molecule (47% to 57% of the mean size). Their spread doesn't show this error, and how it's shared among the steps is unknown.", "A random 162 steps were searched again on PET-MAD alone, about three times as hard and from another seed. In rev-vdW-DF2 its top was over 0.1 eV lower (about 14% of a typical barrier) in 24, and that much higher in 11. Only 10 of the lower ones were converged saddles that lead to the products, and those were at most 0.5 eV lower.", "As a test of the program alone, VASP made r²SCAN+rVV10 single points on the same structures for 1099 steps of smaller fragments without spin. Its barriers differed from our DFT code's by a mean 0.004 eV (0.6% of their mean size), and by at most 0.03."], "outcome": "The top is a saddle that was converged on DFT's forces, with a negative curvature along its mode. DFT relaxations from its two sides gave the structures before and after it. Those could stop at 0.05 eV/Å, so either may be a shelf and no true minimum. It's the highest point of a path of several stages, not all of which DFT followed.", "top_above_the_reactants_eV": {"rev-vdW-DF2": 0.08, "r²SCAN+rVV10": 0.08, "optB88-vdW": 0.09, "RPBE": 0.06, "range": "0.03 eV, of values near zero (0.01 eV without RPBE)"}, "top_above_the_free_molecule_eV": {"rev-vdW-DF2": -3.77, "r²SCAN+rVV10": -4.3, "optB88-vdW": -3.7, "RPBE": -1.2, "range": "3.10 eV, 96% of their mean size (0.60 eV without RPBE)", "signs": "agree"}, "reaction_energy_eV": {"rev-vdW-DF2": -1.41, "r²SCAN+rVV10": -1.5, "optB88-vdW": -1.37, "RPBE": -1.75, "range": "0.38 eV, 25% of their mean size (0.13 eV without RPBE)", "signs": "agree"}, "rates": {"about": "By transition-state theory, at kT/h over the highest in free energy of the top and the two sides, with no tunnelling, diffusion or count of equivalent paths. Where two fragments meet, a constant is per site, and is to be multiplied by both coverages. The adsorbate's atoms vibrate harmonically on a rigid slab, with imaginary modes and those under 50 cm⁻¹ raised to that, which understates the entropy of what is loosely bound.", "°C": [200, 300, 400], "forward": {"rev-vdW-DF2_zero_point_change_to_the_top_eV": -0.05, "rev-vdW-DF2_prefactor_over_the_top_at_300_°C_per_s": "6.8e+12", "log10_rate_constant_per_s": {"rev-vdW-DF2": [12.5, 12.6, 12.7], "r²SCAN+rVV10": [12.4, 12.5, 12.6], "optB88-vdW": [12.3, 12.4, 12.5], "RPBE": [12.7, 12.7, 12.8], "range": [0.4, 0.3, 0.3], "range_without_RPBE": [0.2, 0.2, 0.2]}}, "backward": {"rev-vdW-DF2_zero_point_change_to_the_top_eV": -0.13, "rev-vdW-DF2_prefactor_over_the_top_at_300_°C_per_s": "5.7e+12", "log10_rate_constant_per_s": {"rev-vdW-DF2": [-1.7, 0.8, 2.7], "r²SCAN+rVV10": [-2.8, 0.0, 1.9], "optB88-vdW": [-1.6, 1.0, 2.8], "RPBE": [-5.2, -2.0, 0.2], "range": [3.6, 3.0, 2.6], "range_without_RPBE": [1.2, 1.0, 0.9]}}, "from_the_gas": {"about": "Of an ideal gas that is trapped at every collision, and then either leaves or takes this step, on 15 sites a nm².", "collisions_per_site_and_s_at_10_Pa": [5400.0, 4900.0, 4500.0], "log10_chance_per_collision": {"rev-vdW-DF2": [0.0, 0.0, 0.0], "r²SCAN+rVV10": [0.0, 0.0, 0.0], "optB88-vdW": [0.0, 0.0, 0.0], "RPBE": [0.0, 0.0, 0.0], "range": [0.0, 0.0, 0.0], "range_without_RPBE": [0.0, 0.0, 0.0]}}}, "in_rev-vdW-DF2": {"apart": {"Rh(CH2CHCHCH2)(Cp)*": "Rh to 5 Rh; C to 2 Rh; C to 1 Rh (×4)", "Rh(Cp)*": "Rh to 5 Rh; C to 1 Rh (×4)", "CH2CHCHCH2*": "C to 2 Rh (×2); C to 1 Rh (×2)"}, "along_the_path": {"before": {"eV_against_the_top_on_the_structures_mesh": -0.08, "parting_Rh1–C9_Å": 2.12, "bonded": "Rh to 5 Rh; C to 2 Rh; C to 1 Rh (×4)"}, "top": {"eV_against_the_top_on_the_structures_mesh": 0.0, "parting_Rh1–C9_Å": 2.26, "bonded": "Rh to 5 Rh; C to 2 Rh; H to 1 Rh; C to 1 Rh (×4)"}, "after": {"eV_against_the_top_on_the_structures_mesh": -0.41, "parting_Rh1–C9_Å": 3.19, "bonded": "Rh to 5 Rh; C to 2 Rh; H to 1 Rh; C to 1 Rh (×5)"}}, "at_the_top": {"bonds_to_the_slab_Å": {"Rh1–Rh(s)": [2.6, 2.6, 2.66, 2.7, 2.75], "C2–Rh(s)": [2.17, 2.32], "H4–Rh(s)": [1.92], "C5–Rh(s)": [2.19], "C7–Rh(s)": [2.16], "C12–Rh(s)": [2.14], "C14–Rh(s)": [2.2]}, "own_bonds_Å": {"C2–H4": 1.15, "C2–C5": 1.43, "C5–C7": 1.48, "Rh1–C9": 2.26, "C7–C9": 1.45, "Rh1–H10": 1.98, "C12–C14": 1.47, "C14–C16": 1.43, "Rh1–C18": 2.44, "C16–C18": 1.41, "Rh1–C20": 2.19, "C12–C20": 1.47, "C18–C20": 1.45}, "bader_charge_e": -0.25, "bader_charges_e": {"Rh1": 0.17, "C2": -0.19, "C5": -0.07, "C7": -0.07, "C9": -0.15, "C12": -0.1, "C14": -0.14, "C16": -0.02, "C18": -0.08, "C20": -0.1}, "work_function_eV": {"clean": 5.14, "with_it": 4.44}, "d_band_centre_of_the_bonded_atoms_when_clean_eV": -1.72, "largest_move_of_a_slab_atom_Å": 0.12, "wavenumbers_cm-1": "91i 59 78 100 111 124 142 150 159 180 200 284 321 331 336 377 468 514 554 577 592 655 702 711 762 770 799 800 810 833 848 857 910 921 957 979 1006 1025 1042 1057 1092 1125 1187 1210 1267 1286 1291 1345 1360 1369 1371 1410 2451 2615 2825 3002 3024 3042 3053 3059 3072 3102 3117", "structure_Å": "Rh1 0.00 0.00 0.81; C2 3.76 3.52 1.83; H3 4.52 4.04 2.42; H4 3.93 2.39 1.92; C5 2.40 3.99 1.85; H6 2.18 4.91 2.40; C7 1.23 3.16 1.50; H8 0.28 3.70 1.58; C9 1.15 1.73 1.70; H10 0.16 1.46 2.15; H11 2.02 1.25 2.16; C12 -1.64 -2.20 2.17; H13 -2.65 -2.26 2.59; C14 -0.84 -3.41 1.93; H15 -1.21 -4.42 2.21; C16 0.54 -3.04 2.09; H17 1.38 -3.72 1.99; C18 0.62 -1.68 2.46; H19 1.54 -1.21 2.81; C20 -0.71 -1.14 2.55; H21 -1.02 -0.34 3.24; Rh(s) -0.26 1.30 -1.42; Rh(s) 0.30 -1.37 -1.38; Rh(s) 2.17 0.37 -0.68; Rh(s) -2.44 0.85 0.01; Rh(s) -1.94 -1.81 0.08; Rh(s) 4.10 2.10 0.03; Rh(s) 3.43 4.76 0.08; Rh(s) 1.58 3.01 -0.62; Rh(s) -1.35 -4.44 0.05"}}, "notes": ["Whatever has over nine atoms other than H is in a wider cell than the rest. Each energy is taken against its own cell's clean slab."], "notes_on_the_results": {"doubts": ["Rh(Cp)* has a ring that lies on the slab, and holds its Rh by only one carbon, so it's well on the way to splitting."]}, "run_times": ["a search for a fragment's poses with the learned potential PET-MAD (141 atoms): 1,648 s on 16 vCPUs (AMD EPYC).", "a search for a step's saddles with the learned potential PET-MAD (141 atoms): 5,346 s on 16 vCPUs (Intel Xeon).", "rev-vdW-DF2 search for a saddle and its ends in our DFT code, with the learned potential PET-MAD choosing the steps (141 atoms): 3,356 s on 16 vCPUs (AMD EPYC).", "rev-vdW-DF2 relaxation of a slab in our DFT code (120 atoms): 124 s on 16 vCPUs (AMD EPYC).", "rev-vdW-DF2 single point on a slab in our DFT code, with a search for lower electronic states, 3 runs (120 to 141 atoms): 351 to 678 s each on 16 vCPUs (AMD EPYC, Intel Xeon).", "r²SCAN+rVV10 single point on a slab in our DFT code, with a search for lower electronic states, 2 runs (120 to 141 atoms): 295 to 424 s each on 16 vCPUs (AMD EPYC).", "optB88-vdW single point on a slab in our DFT code, with a search for lower electronic states, 2 runs (120 to 141 atoms): 85 to 334 s each on 16 vCPUs (AMD EPYC, Intel Xeon).", "RPBE single point on a slab in our DFT code, with a search for lower electronic states, 2 runs (120 to 141 atoms): 174 to 209 s each on 16 vCPUs (Intel Xeon).", "searches for saddles and their ends with a learned potential, and not DFT (141 atoms): 38 s on one shared H100.", "rev-vdW-DF2 force constants of an adsorbate by finite differences in our DFT code, 4 runs (141 atoms): 1,609 to 3,687 s each on 16 vCPUs (AMD EPYC, Intel Xeon)."]}